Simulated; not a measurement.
{"film": "amorphous In–Ga–Zn oxide (In:Ga:Zn = 1:3:6)", "defect": "one added O", "series": "Added O atoms in amorphous In–Ga–Zn oxide (In:Ga:Zn = 1:3:6), from site to site", "method": "Plane-wave PAW DFT in our DFT code, at the one k-point (¼, ¼, ¼) and at the film's own fixed lattice. r²SCAN found the structures, with the middle of a smooth cutoff at 330 eV in the searches and then at 540 eV. HSE06, DD-PBE0 and HISS are single points at those structures, at 510 eV. DD-PBE0 has 1/ε∞ = 0.288 of exact exchange, by the film's calculated ε∞, and HISS is a double range-separated hybrid. An even number of electrons was relaxed without spin, and then tested for a lower magnetic state in r²SCAN, but in the hybrids only at a peroxide's saddles with a narrow gap. \"HSE06, relaxed\" is no single point, but has each structure converged again in HSE06. At each charge DFT relaxed starting structures about the site. Where a first round of those gave a form of the wanted sort, with an even number of electrons, a learned potential proposed more. The lowest form of that sort was taken, which needn't be the lowest in the cell. Where hops were searched, it then settled, step by step, into any lower minimum that it reaches with its charge kept, either over less than 0.2 eV or, if that minimum is no hop away, by a way no higher than its lowest hop. The film wasn't annealed about it. At −2 the added O is an oxide ion like the rest, and is taken to be the one that is left over when all O are matched to the perfect film's sites by the least movement. At 0 two O are bonded, as a peroxide. The first starts lay within about 3.5 Å of the chosen O, and were followed wherever they relaxed to. The charge −1, which has one hole within 4.2 Å of the added O, was searched from their forms. A single hole counts as trapped if two atoms have at least 0.45 of its spin in r²SCAN, by Hirshfeld's moments. r²SCAN tends to spread a hole, and to distort the film too little about it. It may find none where a hybrid would, and the hybrids' single points may bind one too weakly. That, or a missed form, would make the correlation energy U too low. So a hole was also relaxed in HSE06 directly, with the metals pushed back from one O near the defect, and the spin set there. It began from r²SCAN's lowest minimum, or from the form with no hole, and r²SCAN's starts may include its result. In \"HSE06, relaxed\", levels and comparisons between sites take the lower of the two forms, unless that hole went over 4.2 Å away. Where it's over 0.1 eV the lower, those comparisons leave out the other methods' values that involve this charge, as a film's means always do. They leave out those values in every method where HSE06's hole didn't stay at the defect, and r²SCAN's lies over 0.2 eV above one that spread or went elsewhere. A formation energy has the Fermi level at the same method's conduction edge, counts O from ½O₂ at rest, and has Kumagai and Oba's correction for a charge's images. A level (q/q′) is the Fermi level at which those charges' lowest forms tie. Unless they say otherwise, levels are counted from the same method's conduction edge in the perfect cell, with its atoms at rest, so a positive one is in the band. The valence edge is that cell's highest filled level, and a level under it means that the holes would rather be in the band. Two charges' forms may lie at different places, and what is calculated from both then includes the energy of that move. The edges are from a 2×2×2 mesh through Γ. Electrons that spread over more than a quarter of the atoms are the band's, and give no value. Atoms' charges and spins, lengths and harmonic wavenumbers are r²SCAN's, the last with all but the defect's own atoms held. A free energy adds the ideal gases, those atoms' modes and an O₂'s spin states, less the chosen O's three modes for each O of the film that those atoms include or replace, and no other change in the film's vibrations or edges. To see whether the glass itself had relaxed, each of r²SCAN's forms was undone and relaxed, which can miss a gain. A form one hop away wasn't, and may include one. It's the end of a hop that was recorded, and others may end lower. In, Ga and Zn count as bonded to O, F or N within 2.65, 2.35 and 2.5 Å, and to Cl within 0.35 more. Two anions are bonded within 2.1 Å, or 2.3 with Cl. A metal's count of O leaves out an added O₂. Its bond to O is broken or made if it passes that length by 0.15 Å on both sides. Coordinates are in Å from the middle of the defect's anions, or from the O that has most of a lone hole, as are a form's distances to the chosen site and to other forms. The film's change leaves out any atom that is added or taken out, with its bonds.", "film's_making": "The film is modelled by 8 cubic, periodic and stoichiometric cells of 154 atoms, with no surface and no hydrogen of their own. A learned potential cooled each from a melt, at 10 K/ps from 1,900 to 700 K, at no pressure. r²SCAN relaxed the cells to zero pressure, though a cube keeps a shear stress of about 1 GPa, and aged them: it put a vacancy (neutral, and +2) or a proton at each O, or a hydride beside each metal atom, relaxed, undid that and relaxed again, and kept any form that was over 0.04 eV lower with no O–O or metal–metal bond. A wider search can still find lower ones. A sputtered or ALD film isn't made so, and its structure may differ.", "known_errors": "At 30 sites of ten such defects in three compositions, r²SCAN's search was repeated with up to twice the starts and other random shakes. Of their 55 forms, 51 kept their energy within 0.05 eV. The other four differed by 0.3 to 0.5 eV (20 to 35% of r²SCAN's mean gap), two each way, so a search can miss a lower form. In cells four times as large, relaxed again in r²SCAN at the lower cutoff and with no new search, 55 formation energies moved by 0.13 eV, and 39 levels by 0.12 (root mean squares; both about 9% of that gap). Those of charged added O, of two holes and of two trapped electrons moved by up to 0.5. At the same structures, 16 r²SCAN levels differed in VASP by 0.04 eV, and 47 formation energies by 0.08 (root mean squares; 3 and 6% of that gap). From each method's conduction edge, 27 two-electron levels of added O, and of N, F or Cl in an O's place, lay on average 0.60 eV higher in r²SCAN than in the RPA with G₀W₀'s edge, and 0.42 higher in HSE06 (20 and 14% of G₀W₀'s gap). DD-PBE0's and HISS's differed from the RPA's by 2 and 4% of it (root mean squares).", "lab_check": "No energy or level of this defect in an amorphous film was compared with a measurement, so those and their trends with composition are unchecked. We found no sound measured energy of a peroxide of In, Ga or Zn. In crystals, the enthalpies of making Li₂O₂, SrO₂ and BaO₂ from their metals' oxides and O₂ were compared with measured ones, at 298 K and with r²SCAN's harmonic modes. HSE06's were too high by 0.29 eV for each added O (a root mean square; 49% of their size), which misses our bar of 0.2 eV, DD-PBE0's by 49%, HISS's by 41% and r²SCAN's by 27%. HSE06's changes between metals were off by 17% of the measured changes, within our bar of 50%. HSE06's gap of amorphous InGaZnO₄ is 21% under measured ones, and DD-PBE0's and HISS's are 8 to 9% over.", "cell": {"atoms": "In7 Ga21 Zn42 O84", "side_Å": 12.59, "film's_density_g/cm³": 5.44}, "site": "cell 7, site 91, an O that was chosen at random, apart from its cell's others", "cell's_gap_eV": {"r²SCAN": 1.67, "HSE06": 2.87, "DD-PBE0": 3.94, "HISS": 3.77, "HSE06, relaxed": 2.91}, "calculated_static_permittivity_in_the_correction": 11.7, "charges": [{"charge": "0", "starting_structures": "45", "it_is": "a peroxide ion", "bonds": ["O–O at 1.510 Å"], "its_anions": [{"atom": "O", "its_metals_(and_how_many_O_each_has)": "Zn at 1.92 Å (4 O), Zn at 1.95 Å (4 O), Zn at 2.24 Å (5 O)", "Bader_charge_e": -0.75}, {"atom": "O", "its_metals_(and_how_many_O_each_has)": "Zn at 1.98 Å (4 O), Zn at 2.10 Å (5 O)", "Bader_charge_e": -0.66}], "from_the_chosen_site_Å": 0.3, "film's_change": {"furthest_move": "O by 0.65 Å", "move_over_0.5_Å": "1 O", "bonds_broken": "1 Zn–O"}, "atoms_within_3.5_Å_xyz": "O 0.21 0.73 0.01; O -0.21 -0.73 -0.01; Zn -2.00 0.36 -0.01; Zn 1.38 0.93 1.55; Zn 0.77 1.35 -1.72; Zn 0.78 -1.65 -1.46; O 2.48 -0.73 -1.58; O 2.55 -0.53 1.67; O -2.60 -0.28 1.72; O -2.74 -0.64 -1.62; O -2.44 2.25 -0.11; O 0.27 1.19 3.11; O -0.67 -1.88 -2.73; O -0.20 0.90 -3.30; O -0.25 3.09 -1.56", "its_own_atoms'_wavenumbers_cm⁻¹": [856, 528, 410, 305, 246, 173], "highest_filled_Kohn–Sham_level,_where_it's_over_the_valence_edge_and_lies_at_the_defect,_from_the_conduction_edge_eV": {"r²SCAN": -1.31, "HSE06": -2.58, "DD-PBE0": -3.68, "HISS": -3.55, "HSE06, relaxed": -2.49}, "formation_energy_eV": {"r²SCAN": 1.05, "HSE06": 1.2, "DD-PBE0": 1.18, "HISS": 1.09, "HSE06, relaxed": 1.18}, "to_add_for_a_free_energy_eV": {"against": "0.2 bar of O₂"}}, {"charge": "−1", "starting_structures": "16, of which 8 spread the hole over many atoms", "its_anions": [{"atom": "O", "its_metals_(and_how_many_O_each_has)": "Ga at 1.85 Å (4 O), Zn at 1.90 Å (4 O), Zn at 2.07 Å (5 O)", "Bader_charge_e": -1.28}], "atoms_with_at_least_0.1_of_the_hole's_spin": [{"atom": "O", "its_metals_(and_how_many_O_each_has)": "Zn at 1.90 Å (4 O), Zn at 1.95 Å (5 O), Ga at 2.00 Å (5 O)", "Bader_charge_e": -0.98, "spin": 0.52, "is_the_defect's_own_atom": false}, {"atom": "O", "its_metals_(and_how_many_O_each_has)": "Ga at 1.89 Å (5 O), Zn at 1.94 Å (4 O), Zn at 1.95 Å (4 O)", "Bader_charge_e": -1.13, "spin": 0.31, "from_the_first_Å": 2.38, "is_the_defect's_own_atom": false}], "from_the_chosen_site_Å": 2.67, "film's_change": {"furthest_move": "Zn by 3.11 Å", "move_over_0.5_Å": "7 Zn, 14 O, 2 Ga and 1 In", "bonds_broken": "1 Ga–O and 13 Zn–O", "bonds_made": "2 In–O, 1 Ga–O and 13 Zn–O"}, "atoms_within_3.5_Å_xyz": "O 0.00 0.00 0.00; Ga -1.66 0.03 -0.81; Zn -0.08 -0.96 1.64; Zn 1.78 0.54 -0.90; Zn -0.50 2.46 0.28; O -1.40 1.79 -1.45; O -0.49 -2.67 0.52; O 2.05 -1.48 -1.26; O 1.44 2.47 0.02; O -1.07 1.73 2.02; Zn 0.53 -2.64 -1.02; O 0.94 0.80 -2.64; O -3.03 0.22 0.46; O -2.30 -1.03 -2.13; O -1.85 -1.02 2.60; Ga -2.56 0.67 2.22", "formation_energy_eV": {"r²SCAN": -0.58, "HSE06": -0.31, "DD-PBE0": -0.75, "HISS": -0.71, "HSE06, relaxed": -0.35}, "of_which_the_images'_correction_in_r²SCAN_eV": 0.12, "the_hole_as_it_relaxed_in_HSE06_directly,_with_that_method's_lengths_and_spins": {"its_anions": [{"atom": "O", "its_metals_(and_how_many_O_each_has)": "Ga at 1.83 Å (4 O), Zn at 1.91 Å (4 O), Zn at 2.08 Å (5 O)"}], "atoms_with_at_least_0.1_of_the_hole's_spin": [{"atom": "O", "its_metals_(and_how_many_O_each_has)": "Zn at 1.92 Å (4 O), Zn at 1.96 Å (5 O), Ga at 2.01 Å (5 O)", "spin": 0.57, "is_the_defect's_own_atom": false}, {"atom": "O", "its_metals_(and_how_many_O_each_has)": "Ga at 1.90 Å (5 O), Zn at 1.94 Å (4 O), Zn at 1.95 Å (4 O)", "spin": 0.34, "from_the_first_Å": 2.26, "is_the_defect's_own_atom": false}], "from_the_chosen_site_Å": 2.65, "from_the_other_charges'_forms_Å": {"0": 2.5, "−2": 0.1}, "film's_change": {"furthest_move": "Zn by 3.10 Å", "move_over_0.5_Å": "9 Zn, 15 O, 2 Ga and 1 In", "bonds_broken": "1 Ga–O and 15 Zn–O", "bonds_made": "2 In–O, 1 Ga–O and 13 Zn–O"}, "formation_energy_eV": {"HSE06, relaxed": -0.35}}}, {"charge": "−2", "starting_structures": "39", "it_is": "an oxide ion", "its_anions": [{"atom": "O", "its_metals_(and_how_many_O_each_has)": "Ga at 1.84 Å (4 O), Zn at 1.89 Å (4 O), Zn at 2.08 Å (5 O)", "Bader_charge_e": -1.29}], "from_the_chosen_site_Å": 2.7, "film's_change": {"furthest_move": "Zn by 3.13 Å", "move_over_0.5_Å": "9 Zn, 12 O, 2 Ga and 1 In", "bonds_broken": "1 Ga–O and 13 Zn–O", "bonds_made": "2 In–O, 1 Ga–O and 13 Zn–O"}, "atoms_within_3.5_Å_xyz": "O 0.00 0.00 0.00; Ga -1.64 0.10 -0.84; Zn -0.09 -0.92 1.65; Zn 1.74 0.56 -0.99; Zn -0.50 2.52 0.27; O -1.36 1.85 -1.45; O -0.50 -2.64 0.54; Zn 0.52 -2.54 -1.01; O 2.08 -1.46 -1.24; O -1.07 1.77 2.01; O 1.44 2.53 -0.02; O 0.92 0.81 -2.69; O -3.02 0.26 0.44; O -2.29 -0.98 -2.14; O -1.87 -0.97 2.60; Ga -2.57 0.72 2.20", "its_own_atoms'_wavenumbers_cm⁻¹": [609, 509, 257], "highest_filled_Kohn–Sham_level,_where_it's_over_the_valence_edge_and_lies_at_the_defect,_from_the_conduction_edge_eV": {"r²SCAN": -0.73, "HSE06": -1.89, "DD-PBE0": -2.96, "HISS": -2.79, "HSE06, relaxed": -1.92}, "formation_energy_eV": {"r²SCAN": -1.46, "HSE06": -1.67, "DD-PBE0": -2.58, "HISS": -2.54, "HSE06, relaxed": -1.71}, "of_which_the_images'_correction_in_r²SCAN_eV": 0.48, "to_add_for_a_free_energy_eV": {"against": "0.2 bar of O₂"}}], "between_the_charges'_forms_in_r²SCAN_Å": {"0 and −1": 2.5, "0 and −2": 2.5, "−1 and −2": 0.0}, "levels_from_the_conduction_edge_eV": {"(0/−2)": {"r²SCAN": -1.26, "HSE06": -1.44, "DD-PBE0": -1.88, "HISS": -1.82, "HSE06, relaxed": -1.45}, "(0/−1)": {"r²SCAN": -1.63, "HSE06": -1.51, "DD-PBE0": -1.92, "HISS": -1.8, "HSE06, relaxed": -1.53}, "(−1/−2)": {"r²SCAN": -0.88, "HSE06": -1.36, "DD-PBE0": -1.84, "HISS": -1.83, "HSE06, relaxed": -1.36}}, "those_levels_over_the_valence_edge_eV": {"(0/−2)": {"r²SCAN": 0.42, "HSE06": 1.43, "DD-PBE0": 2.06, "HISS": 1.95, "HSE06, relaxed": 1.46}, "(0/−1)": {"r²SCAN": 0.05, "HSE06": 1.36, "DD-PBE0": 2.02, "HISS": 1.97, "HSE06, relaxed": 1.38}, "(−1/−2)": {"r²SCAN": 0.79, "HSE06": 1.51, "DD-PBE0": 2.1, "HISS": 1.94, "HSE06, relaxed": 1.54}}, "correlation_energy_U,_the_second_electron's_level_less_the_first's_eV": {"r²SCAN": 0.74, "HSE06": 0.15, "DD-PBE0": 0.08, "HISS": -0.03, "HSE06, relaxed": 0.17}, "stablest_of_these_charges_at_the_conduction_edge,_before_any_hop": {"r²SCAN": "−2", "HSE06": "−2", "DD-PBE0": "−2", "HISS": "−2", "HSE06, relaxed": "−2"}, "those_methods_agree_on_it": true, "repeats": [{"method": "Exact exchange with RPA correlation in our DFT code, on r²SCAN's orbitals, with a screening cutoff of 200 eV and at the same k-point and structures. The program warns of so coarse a mesh, but in one InGaZnO₄ cell a 2×2×2 one moved a level and two barriers of vacancies or H by under 0.01 eV (about 1% of a barrier). The gap and the edge are G₀W₀'s, on r²SCAN, with a 2×2×2 mesh and a screening cutoff of 100 eV, and the images' correction is r²SCAN's.", "cell's_gap_eV": 3.41, "level_(0/−2)_from_the_conduction_edge_eV": -1.9}], "notes": ["At charge −2, this is the form into which it settled while its hops were searched, 0.68 eV under the first search's lowest in r²SCAN.", "At charge −1, the film doesn't go back once the defect is undone, but in r²SCAN stays 0.24 eV over where it began.", "At charge −2, the film doesn't go back once the defect is undone, but in r²SCAN stays 0.24 eV over where it began."], "note_on_the_runs": "A run of rough relaxations has up to four, with the time of all and the steps of the longest.", "run_times": ["rough r²SCAN relaxations of a search, in our DFT code, 49 runs (154 to 155 atoms): 144 to 3,026 s each on 4 vCPUs (AMD EPYC, Intel Xeon).", "relaxations with a learned potential, and not DFT, 2 runs (155 atoms): 6 to 7 s each on one shared H100.", "r²SCAN relaxation and single point, in our DFT code, 10 runs (154 to 155 atoms): 178 to 543 s each on 8 vCPUs (AMD EPYC, Intel Xeon).", "single points in HSE06, DD-PBE0, HISS, with the search for lower states, in our DFT code, 6 runs (155 atoms): 49 to 132 s each on one H100.", "HSE06 relaxation and single point, in our DFT code, 8 runs (155 atoms): 21 to 103 s each on one H100.", "r²SCAN force constants by finite differences, in our DFT code, 4 runs (154 to 155 atoms): 192 to 441 s each on 8 vCPUs (AMD EPYC, Intel Xeon).", "the molecule O₂ in each method, in our DFT code (2 atoms): 270 s on 8 vCPUs (AMD EPYC).", "single point with r²SCAN, then GW, in our DFT code (154 atoms): 35 s on one H100.", "single point with r²SCAN, then the RPA, in our DFT code, 3 runs (155 atoms): 77 to 86 s each on one H100.", "rough r²SCAN relaxations of a search, in our DFT code (154 atoms): 41 s on 8 vCPUs (AMD EPYC).", "r²SCAN relaxation and single point, in our DFT code (154 atoms): 21 s on one H200.", "single points in HSE06, DD-PBE0, HISS, with the search for lower states, in our DFT code (154 atoms): 49 s on one H200.", "HSE06 relaxation and single point, in our DFT code (154 atoms): 24 s on one H200.", "single points in r²SCAN, HSE06, DD-PBE0, HISS, with the search for lower states, in our DFT code (154 atoms): 91 s on one H200.", "single points in HSE06, with the search for lower states, in our DFT code (154 atoms): 38 s on one H200."]}